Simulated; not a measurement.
{"property": "core-level binding energies and their shifts (XPS)", "surface": "α-cristobalite SiO₂(101) with 4.9 single silanols per nm²", "species": "What this step leaves on the surface.", "step": "Co-reactant's ligand exchange, on α-cristobalite SiO₂(101) with 4.9 single silanols per nm²: first GaMe₃ binds at O–H and loses Me as CH₄; and in this step NH₃ replaces the grafted group's Me with NH₂, releasing CH₄", "equation": "O–GaMe₂* + NH₃ → O–GaMe(NH₂)* + CH₄", "notation": "A star marks what is bound to the surface. The atoms before a grafted atom count the surface's hydrogens that its ligands have taken, and it may be bonded to more. Me is methyl.", "molecules": ["GaMe₃, trimethylgallium (TMGa)", "NH₃, ammonia", "CH₄, methane"], "structure_from": "r²SCAN+rVV10 in our DFT code relaxed it, after a search with a learned potential. In that functional the step's energy is -0.81 eV, where a negative one is downhill. That doesn't show that the step occurs, and the product may have lower forms.", "series": ["Core levels after a step on several surfaces: first GaMe₃ binds at X–H and loses Me as CH₄; and in this step NH₃ replaces the grafted group's Me with NH₂, releasing CH₄, changing the surface", "Core levels after a step on α-cristobalite SiO₂(101) with 4.9 single silanols per nm²: first MMe₃ binds at O–H and loses Me as CH₄; and in this step NH₃ replaces the grafted group's Me with NH₂, releasing CH₄, changing the central atom M", "Core levels after a step on α-cristobalite SiO₂(101) with 4.9 single silanols per nm²: first GaL₃ binds at O–H and loses L as HL; and in this step NH₃ replaces the grafted group's L with NH₂, releasing HL, changing the ligand L", "Core levels after a step on α-cristobalite SiO₂(101) with 4.9 single silanols per nm²: first GaMe₃ binds at O–H and loses Me as CH₄; and in this step HY replaces the grafted group's Me with Y, releasing CH₄, changing the molecule HY"], "slab": "The slab was cut from the bulk crystal, with two sheets of tetrahedra. Its lowest layers are held at the bulk's places, and their cut bonds are capped with H. Its top was annealed with the learned potential PET-MAD-S 1.6, and r²SCAN+rVV10 then chose among several forms. Here its cell has 64 O, 32 Si, 20 H, Ga, C and N in all, on 1.63 nm², which makes 0.61 of the added species per nm².", "definition": "A binding energy is the energy that takes one electron out of that atom's core shell, with the other electrons relaxed and the nuclei held, as in the main line of an X-ray photoelectron spectrum (XPS). It counts from the clean face's vacuum level, with the substrate's own lines held where they are on the clean face, as spectra are aligned in practice. A measured spectrum counts from the sample's Fermi level, and so lies several eV lower, so it's the distances between the lines here, the substrate's included, that compare with one. A shift is this line less the other, so that a positive one is a higher binding energy. Its initial-state part is the change in the depth of the shell's Kohn–Sham level without a hole, and its final-state part is the rest, which is negative where the hole is better screened. Satellites, multiplets and vibrations are left out.", "method": "Plane-wave PAW DFT in VASP 6.6.1, in r²SCAN, HSE06 and PBEsol, all on that one structure, with a cutoff of 450 eV, real-space projectors, Gaussian smearing of 0.05 eV, the Γ point, and the Coulomb kernel cut off across the vacuum. The PAW files are O, Si_GW, H, Ga_d, C and N_GW. Each energy is the difference of two self-consistent total energies, with and without the hole (ΔSCF). The hole is spherical and has no spin, and the rest of the core is frozen. The runs have no spin. The electron leaves the slab. Our own classical correction turns the thin slab, with a hole in every cell, into a thick solid with one hole. It treats the hole as a charge in a layered dielectric (after Komsa and Pasquarello, Phys. Rev. Lett. 110, 095505, 2013), whose permittivity is the slab's own answer to a field in r²SCAN. With a hole the bands' fillings are held, with few or no empty bands, so VASP's warnings of too few bands and of their order are expected. The energy is minimised until a step gains under 3 meV, or for at most 16 steps (twice, if those still gain over 30), in PBEsol from the ground state's orbitals, and then in each other functional from the last one's. That aims at the state which grows out of the ground state, though where the hole pulls an empty level down, electrons can drift into it. Charges are Bader's, from critic2, and count the hole's own. They're only a rough guide to a shift, since a hole makes its atom's basin swell, and the border between two atoms of one element moves easily. So a species' gain of Bader electrons overstates what the hole draws from the slab, most of all where its atom is bonded to the surface. A bond here is a distance within about 0.4 Å of the sum of two covalent radii.", "scale": "The calculation gives only differences, so each functional is made to match one measured line of each element, which no shift depends on: Ga 2p3/2 at 1116.4 eV from the Fermi level in gallium (as given by the X-Ray Data Booklet), with HSE06 made to match r²SCAN on GaMe3 gas instead; N 1s at 405.52 eV in NH3 gas (as given by Jana and Herbert, 2023); C 1s at 290.84 eV in CH4 gas (as given by Wang and Chong, 2025); O 1s at 539.9 eV in H2O gas (as given by Ozaki et al., 2016); Si 2p3/2 at 107.1 eV in SiH4 gas (our estimate from the 107.3 eV that Ozaki et al., 2016 give for Si 2p, which we take for the doublet's centre). ", "known_errors": "Our lab check was on OH, water and small molecules on oxides, half of them on TiO₂. r²SCAN missed 14 measured shifts between two lines of one element in one sample by 0.30 eV on average, or 11% of their mean size (HSE06 by 0.31 eV and PBEsol by 0.29 eV), and by 1.1 at most, and had the right sign in 14 of the 14 of 0.2 eV or more. It missed 4 distances between lines of unlike elements by 0.34 eV on average, or 0.16% (HSE06 by 0.26 eV and PBEsol by 0.53 eV), and by 0.5 at most. That met our own marks. It had no case like this one, with such a species on this sort of substrate, so these values' errors may be larger. The scale of Ga is set in a metallic crystal, and carries over to other materials less well. On such scales r²SCAN's binding energies of gases were off from measurements by -0.1 to +0.1 eV for Sn, -1.2 to -0.3 eV for Ti, -1.1 to -0.3 eV for Cr, +0.3 to +0.4 eV for Fe and +0.2 to +0.9 eV for Co (at most 0.3%), and no other element was tested. A distance between such a line and another element's has that error too, and shifts between like compounds should be surer. On the molecules by which we chose the PAW files, r²SCAN's shifts differed on average from those of all-electron PySCF, whose whole core relaxes, by 0.04 eV for Ga (2%; 4 molecules; 0.29 eV in the final-state part alone), 0.04 eV for N (1%; 8 molecules; 0.02 eV in the final-state part alone), 0.05 eV for C (1%; 10 molecules; 0.03 eV in the final-state part alone), 0.03 eV for O (2%; 8 molecules; 0.05 eV in the final-state part alone) and 0.18 eV for Si (7%; 6 molecules; 0.11 eV in the final-state part alone). In tests on a few insulators and semiconductors, a line moved by 0.03 eV on average and 0.16 at most with the holes twice as far apart, at the same coverage (21 holes, in PBEsol); by 0.03 eV on average and 0.10 at most with a thicker slab (9 holes, in PBEsol); by 0.01 eV on average and 0.08 at most with a finer k-mesh (15 holes, in PBEsol); by 0.03 eV on average and 0.13 at most with a cutoff of 600 eV and exact projectors (9 holes, in r²SCAN). Between our thin slabs of one compound, the distance of the substrate's own lines from each other varies by up to about 0.4 eV (0.7 in SrTiO₃). No shift of a surface species from a free molecule was checked against measurements, and such a one also has the error of the face's vacuum level. The lines are for this coverage, and include the field of the species in the other cells. In three PBEsol tests outside metals, a quarter of the coverage moved a line by 0.14 to 0.37 eV, or 14 to 27% of the species' change to the vacuum level. A line also depends on its structure: bonds 0.02 Å shorter moved one molecule's Hf 4f by 0.22 eV.", "substrate": {"about": "Its own lines are of a hole on one atom near the clean slab's middle, which is only 4 Å under its outermost atoms, moved by their initial-state shifts to the mean of that element's atoms there.", "binding_energy_eV": {"Si 2p3/2": {"r²SCAN": 108.64, "HSE06": 108.69, "PBEsol": 108.4}, "O 1s": {"r²SCAN": 537.97, "HSE06": 537.95, "PBEsol": 537.94}}, "electronic_permittivity_in_the_slab's_middle_in_r²SCAN": 2.2, "change_of_the_vacuum_level_from_the_clean_face's_in_r²SCAN_eV": -0.39}, "lines": [{"line": "Ga 2p3/2", "atom": "Ga1", "which_is": "Ga in CH5GaN, bonded to N and C, and to 2 O of the surface", "atoms_like_it_with_itself": 1, "bond_lengths_ang": {"N": [1.89], "C": [1.93], "surface O": [1.84, 2.14]}, "height_over_the_clean_face's_outermost_heavy_atom_ang": 0.9, "binding_energy_eV": {"r²SCAN": 1123.68, "HSE06": 1123.74, "PBEsol": 1123.52}, "shifts": [{"from": "free GaMe3's Ga bonded to 3 C", "eV": {"r²SCAN": 0.52, "HSE06": 0.58, "PBEsol": 0.44}, "initial-state_part_in_r²SCAN_eV": 0.91, "final-state_part_in_r²SCAN_eV": -0.39}], "in_r²SCAN": {"bader_charge_without_and_with_the_hole_e": [1.62, 1.97], "species'_gain_of_bader_electrons_with_the_hole": 0.26, "correction_for_the_hole's_images_already_included_eV": 2.15}}, {"line": "N 1s", "atom": "N2", "which_is": "N in CH5GaN, bonded to 2 H and Ga", "atoms_like_it_with_itself": 1, "bond_lengths_ang": {"H": [1.01, 1.02], "Ga": [1.89]}, "hydrogen_bonds": ["accepted from O, 1.62 Å from the H"], "height_over_the_clean_face's_outermost_heavy_atom_ang": 1.1, "binding_energy_eV": {"r²SCAN": 404.46, "HSE06": 404.49, "PBEsol": 404.51}, "shifts": [{"from": "free NH3's N bonded to 3 H", "eV": {"r²SCAN": -1.06, "HSE06": -1.03, "PBEsol": -1.01}, "initial-state_part_in_r²SCAN_eV": 1.01, "final-state_part_in_r²SCAN_eV": -2.07}], "in_r²SCAN": {"bader_charge_without_and_with_the_hole_e": [-1.36, -1.26], "species'_gain_of_bader_electrons_with_the_hole": 0.19, "correction_for_the_hole's_images_already_included_eV": 2.17}}, {"line": "C 1s", "atom": "C3", "which_is": "C in CH5GaN, bonded to 3 H and Ga", "atoms_like_it_with_itself": 1, "bond_lengths_ang": {"H": [1.09, 1.09, 1.09], "Ga": [1.93]}, "height_over_the_clean_face's_outermost_heavy_atom_ang": 2.2, "binding_energy_eV": {"r²SCAN": 289.99, "HSE06": 290.01, "PBEsol": 290.06}, "shifts": [{"from": "free GaMe3's C bonded to 3 H and Ga", "eV": {"r²SCAN": 0.41, "HSE06": 0.42, "PBEsol": 0.38}, "initial-state_part_in_r²SCAN_eV": 0.98, "final-state_part_in_r²SCAN_eV": -0.57}], "in_r²SCAN": {"bader_charge_without_and_with_the_hole_e": [-0.37, -1.21], "species'_gain_of_bader_electrons_with_the_hole": 0.14, "correction_for_the_hole's_images_already_included_eV": 2.27}}, {"line": "O 1s", "atom": "O4", "which_is": "surface O bonded to H and Si, and to Ga of the species", "atoms_like_it_with_itself": 1, "bond_lengths_ang": {"H": [0.98], "Si": [1.67], "species Ga": [2.14]}, "hydrogen_bonds": ["donated to O, 2.10 Å from the H"], "height_over_the_clean_face's_outermost_heavy_atom_ang": -0.1, "binding_energy_eV": {"r²SCAN": 539.41, "HSE06": 539.42, "PBEsol": 539.31}, "shifts": [{"from": "the substrate's own line", "eV": {"r²SCAN": 1.44, "HSE06": 1.47, "PBEsol": 1.37}, "initial-state_part_in_r²SCAN_eV": 1.33, "final-state_part_in_r²SCAN_eV": 0.11}], "in_r²SCAN": {"bader_charge_without_and_with_the_hole_e": [-1.47, -0.9], "correction_for_the_hole's_images_already_included_eV": 2.04}}, {"line": "O 1s", "atom": "O5", "which_is": "surface O bonded to Si, and to Ga of the species", "atoms_like_it_with_itself": 1, "bond_lengths_ang": {"Si": [1.6], "species Ga": [1.84]}, "height_over_the_clean_face's_outermost_heavy_atom_ang": -0.4, "binding_energy_eV": {"r²SCAN": 536.91, "HSE06": 536.88, "PBEsol": 536.97}, "shifts": [{"from": "the substrate's own line", "eV": {"r²SCAN": -1.06, "HSE06": -1.07, "PBEsol": -0.97}, "initial-state_part_in_r²SCAN_eV": -0.6, "final-state_part_in_r²SCAN_eV": -0.46}], "in_r²SCAN": {"bader_charge_without_and_with_the_hole_e": [-1.5, -0.85], "correction_for_the_hole's_images_already_included_eV": 2.03}}], "agreement_of_the_functionals": {"shifts_whose_sign_they_agree_on": 5, "shifts_whose_sign_they_disagree_on": 0, "their_mean_span": "0.08 eV, or 9% of the shifts' mean size"}, "clean_face's_top_atoms'_binding_energies_in_r²SCAN_eV": ["O bonded to H and Si, 0.3 Å deep: 538.52", "O bonded to 2 Si, 1.3 Å deep: 538.13", "O bonded to 2 Si, 1.9 Å deep: 538.04", "O bonded to 2 Si, 2.9 Å deep: 537.98"], "structure": {"about": "In Å, with z along the outward normal. The atoms with lines are numbered, and the rest of the species and the slab's nearest atoms follow.", "cell_ang": [[12.857, 0.0, 0.0], [-2.052, 12.692, 0.0], [0.0, 0.0, 22.0]], "atoms": ["Ga1 0.00 0.00 0.00", "N2 0.21 -1.87 0.21", "C3 0.13 1.42 1.31", "O4 1.87 0.25 -1.01", "O5 -1.29 0.29 -1.28", "H 0.36 2.36 0.81", "H 0.93 1.22 2.02", "H -0.80 1.53 1.85", "H 0.40 -2.14 1.17", "H -0.64 -2.35 -0.06", "H 2.26 -0.65 -1.04", "Si -1.60 -0.42 -2.69", "H 1.37 -2.51 -0.72", "Si 2.19 1.12 -2.41", "H -1.62 2.63 -0.88", "O 2.41 0.00 -3.54", "O 0.86 1.98 -2.68", "O -1.09 0.59 -3.87", "O 2.18 -2.72 -1.33", "O -0.79 -1.82 -2.80", "O -3.15 -0.80 -2.94", "O 3.45 2.11 -2.25", "O -1.87 3.56 -0.92", "O -1.95 -4.16 -2.22", "Si -0.31 2.00 -3.82", "Si -0.93 -3.38 -3.21", "O 4.58 -1.16 -2.66", "Si 3.46 -1.21 -3.82"]}, "run_times": ["the ground state of a slab in VASP, in PBEsol and then r²SCAN and then HSE06, with its answer to a field (119 atoms): 1,303 s on 16 vCPUs (AMD EPYC).", "a core hole of a slab in VASP, in PBEsol and then r²SCAN and then HSE06, 5 runs (119 atoms): 609 to 966 s each on 16 vCPUs (AMD EPYC, Intel Xeon)."]}